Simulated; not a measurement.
{"property": "binding energies and charge levels of a defect pair", "host": "monoclinic HfO₂", "formula": "HfO2", "space_group": "P2_1/c", "defect": "La on a site of Hf next to an interstitial Cu", "symbol": "La_Hf–Cu_i", "method": "The defects' values and the gaps are calculated by DFT, and not measured. The main ones are the hybrid HSE06's, with PBE0's and r²SCAN's beside them where those were obtained. The program is the DFT code, a plane-wave PAW code, at 420 eV, with one mean-value k-point in each supercell. In every functional the cell is held at r²SCAN's lattice, and the host's sites and the distances between them are r²SCAN's. At each charge r²SCAN relaxed many starts in the small cell (sites, bonds made or broken, spins and random moves), and the best of those in the main cell. HSE06 then relaxed the best few at the charges that might be stable, with further starts where a carrier might settle on one atom. PBE0, whose gap is wider, relaxed HSE06's lowest states again. Charged cells have Kumagai and Oba's correction (Phys. Rev. B 89, 195205), by our own code, with the static permittivity. Band edges are the perfect crystal's in the same functional, a hybrid's from a coarse mesh plus r²SCAN's change to a fine one, and they aren't shifted to the measured gap. As a check of the size, r²SCAN's lowest structures were relaxed again in the large cell. There is no spin–orbit coupling, dispersion term or vibrational energy. Each run's spin is collinear and fixed. Open shells with no net spin were tried only on dangling bonds in a covalent crystal, or where some moments had turned over by themselves. Holes on separate anions were mostly tried only with parallel spins, so their net spin is undecided.", "known_error": "Against 60 measured levels of pairs, most of them in Si and none a deep one in an oxide, this method's HSE06 missed by 0.09 eV on average and by at most 0.42, so close levels or spins may be in the wrong order, and 14 of the 60 came out metastable or at or beyond a band's edge. Against 18 measured binding energies HSE06 missed by 0.21 eV on average and by at most 0.74, nearly always binding too strongly. Other functionals' values weren't checked against measurements. Levels in wide-gap oxides and nitrides are probably less sure, since they move with the share of exact exchange. The large cell moved about 95% of r²SCAN's levels and bindings by 0.09 eV or less, though it tends to move a layered host's further. Searching 61 defects again, with three times the random moves, found a lower state in HSE06 for 5 of them, by 0.2 to 0.5 eV, and at 7 of 183 stable charges.", "definitions": "The two parts are nearest neighbours of their kinds of site, and an interstitial lies beside its partner or on an atom beside it. A binding energy is the separate parts' energy less the pair's, so it's positive where they attract. At a fixed charge the parts share it in the cheapest way that their counted states allow, which may leave a hole (h⁺) or an electron (e⁻) to the crystal. At a given Fermi level each has its own stable charge, and electrons come and go at that level. A neutral defect is the lowest of its neutral state and its charged ones with their carriers given to the crystal, at the band's edge or self-trapped. Each charge has the lowest sites, shape and spin that were found for it, so a level may join states on unlike sites. Levels are thermodynamic. Stable charges, structures and unlabelled values are HSE06's. A level at or just beyond an edge is of a localised state, and may lie inside the real gap, above all where HSE06's is too narrow. Another functional's values are for the same charges, from its own valence band, and may lie outside its own gap. They're left out where no such state was obtained in it, or its lowest isn't counted. A state isn't counted if a carrier has over 30% of its weight spread on the far half of the atoms, so shallow, hydrogen-like levels are missing, and such a donor or acceptor shows as charged across the gap. Nor is one in which the host breaks down at an extreme charge, by joining its anions with more holes than the parts bring or by further atoms leaving their sites, though most that have a milder charge's shape do count, as do most pairs with v_O at +2. Such states weren't searched in full. A state's energy is its cell's less the perfect cell's, with its electrons exchanged at the valence band's top and no reservoir for its atoms. Its nearest atoms are in Å from its middle. An atom's moment is the spin in its share of the cell, which can be a neighbour's dangling bond's. A small v is a vacancy.", "notes_with_values_in_HSE06_unless_they_name_another_method": ["Some of these results are doubtful; see the notes after them."], "band_gap_eV": {"HSE06": 5.69, "PBE0": 6.45, "r2SCAN": 4.59}, "binding_energies": {"at_fixed_charge": [{"reaction": "La_Hf(0) + Cu_i(+2) → La_Hf–Cu_i(+2)", "binding_eV": {"HSE06": 0.81, "PBE0": 0.8, "r2SCAN": 1.08, "r2SCAN_in_the_large_cell": 1.08}}, {"reaction": "La_Hf(-1) + Cu_i(+2) → La_Hf–Cu_i(+1)", "binding_eV": {"HSE06": 0.62, "PBE0": 0.62, "r2SCAN": 0.61, "r2SCAN_in_the_large_cell": 0.65}}, {"reaction": "La_Hf(-1) + Cu_i(+1) → La_Hf–Cu_i(0)", "binding_eV": {"HSE06": 0.42, "PBE0": 0.42, "r2SCAN": 0.41, "r2SCAN_in_the_large_cell": 0.43}}, {"reaction": "La_Hf(-1) + Cu_i(-1) → La_Hf–Cu_i(-2)", "binding_eV": {"HSE06": 0.12, "PBE0": 0.12, "r2SCAN": 0.12, "r2SCAN_in_the_large_cell": 0.13}}], "by_fermi_level_in_HSE06": [{"fermi_level": "the host's own trapped hole's", "reaction": "La_Hf(+2) + Cu_i(+3) + 3 e⁻ → La_Hf–Cu_i(+2)", "doubt": "Undecided, since in HSE06 it would move by -0.5 eV with the rearranged states that aren't counted.", "binding_eV": {"HSE06": -0.01}}, {"fermi_level": "mid-gap", "reaction": "La_Hf(-1) + Cu_i(+1) → La_Hf–Cu_i(0)", "binding_eV": {"HSE06": 0.42}}, {"fermi_level": "the conduction band's bottom", "reaction": "La_Hf(-1) + Cu_i(-1) → La_Hf–Cu_i(-2)", "binding_eV": {"HSE06": 0.12}}], "between_neutral_defects_in_HSE06": {"binding_eV": {"HSE06": 4.67}, "with_their_carriers_in_the_crystal": []}}, "stable_charges_in_HSE06": [2, 1, 0, -2], "charge_transition_levels": [{"transition": "(+2/+1)", "above_valence_band_eV": {"HSE06": 0.93, "PBE0": 1.3, "r2SCAN": 0.62, "r2SCAN_in_the_large_cell": 0.61}, "below_conduction_band_in_HSE06_eV": 4.76}, {"transition": "(+1/0)", "above_valence_band_eV": {"HSE06": 2.61, "PBE0": 2.99, "r2SCAN": 1.87, "r2SCAN_in_the_large_cell": 1.91}, "below_conduction_band_in_HSE06_eV": 3.08}, {"transition": "(0/-2)", "above_valence_band_eV": {"HSE06": 5.0, "PBE0": 5.4, "r2SCAN": 4.16, "r2SCAN_in_the_large_cell": 4.16}, "below_conduction_band_in_HSE06_eV": 0.69}], "levels_of_metastable_charges_between": [{"transition": "(0/-1)", "above_valence_band_eV": {"HSE06": 5.19, "r2SCAN": 4.34}, "below_conduction_band_in_HSE06_eV": 0.5}, {"transition": "(-1/-2)", "above_valence_band_eV": {"HSE06": 4.8, "r2SCAN": 3.98}, "below_conduction_band_in_HSE06_eV": 0.88}], "parts_alone": {"La_Hf": {"stable_charges_in_HSE06": [2, 1, 0, -1], "charge_transition_levels": [{"transition": "(+2/+1)", "above_valence_band_eV": {"HSE06": 0.21, "PBE0": 0.59}, "below_conduction_band_in_HSE06_eV": 5.48}, {"transition": "(+1/0)", "above_valence_band_eV": {"HSE06": 0.35, "PBE0": 0.73}, "below_conduction_band_in_HSE06_eV": 5.34}, {"transition": "(0/-1)", "above_valence_band_eV": {"HSE06": 0.74, "PBE0": 1.12, "r2SCAN": 0.15, "r2SCAN_in_the_large_cell": 0.17}, "below_conduction_band_in_HSE06_eV": 4.95}]}, "Cu_i": {"stable_charges_in_HSE06": [3, 2, 1, -1], "charge_transition_levels": [{"transition": "(+3/+2)", "above_valence_band_eV": {"HSE06": 0.58, "PBE0": 0.96, "r2SCAN": 0.31, "r2SCAN_in_the_large_cell": 0.33}, "below_conduction_band_in_HSE06_eV": 5.1}, {"transition": "(+2/+1)", "above_valence_band_eV": {"HSE06": 2.4, "PBE0": 2.79, "r2SCAN": 1.68, "r2SCAN_in_the_large_cell": 1.69}, "below_conduction_band_in_HSE06_eV": 3.28}, {"transition": "(+1/-1)", "above_valence_band_eV": {"HSE06": 4.85, "PBE0": 5.25, "r2SCAN": 4.02, "r2SCAN_in_the_large_cell": 4.01}, "below_conduction_band_in_HSE06_eV": 0.84}], "levels_of_metastable_charges_between": [{"transition": "(+1/0)", "above_valence_band_eV": {"HSE06": 5.0, "PBE0": 5.4, "r2SCAN": 4.15, "r2SCAN_in_the_large_cell": 4.14}, "below_conduction_band_in_HSE06_eV": 0.69}, {"transition": "(0/-1)", "above_valence_band_eV": {"HSE06": 4.71, "PBE0": 5.1, "r2SCAN": 3.88, "r2SCAN_in_the_large_cell": 3.87}, "below_conduction_band_in_HSE06_eV": 0.98}]}}, "states": [{"method": "HSE06", "charge": 2, "stable_for_fermi_levels_eV": [0.0, 0.93], "net_spin_μB": 0, "structure": "One Cu lies between the sites, with 4 O at 1.78 to 1.81 Å and 2 Hf at 2.58 to 2.62 Å. One La lies on a 7-fold site of Hf, with 7 O at 2.24 to 2.47 Å. Those two atoms are 3.88 Å apart.", "energy_eV": {"HSE06": 2843.852}, "of_which_Kumagai_Oba_correction_eV": 0.616, "nearest_atoms": ["Cu -0.39 0.04 -1.90", "La 0.39 -0.04 1.90", "O -0.41 -0.77 -0.32", "O 0.11 -1.52 -2.65", "O -0.80 1.60 -1.10", "O -0.34 0.86 -3.51", "O -0.73 -1.86 2.57", "O -1.53 1.05 1.44", "O 1.25 1.47 3.40", "O 1.67 1.52 0.57", "O 2.07 -1.36 0.74", "O 1.67 -1.27 3.58", "Hf 1.60 -0.16 -3.53", "Hf -2.38 0.30 -0.22", "O -2.71 -1.18 -1.74", "O 1.99 1.30 -2.01", "Hf -1.64 2.53 -2.94"], "next_state_found": {"method": "HSE06", "higher_by_eV": {"HSE06": 0.07}, "net_spin_μB": 0, "structure": "One La lies on a 7-fold site of Hf, with 7 O at 2.23 to 2.46 Å. One Cu lies between the sites, with 4 O at 1.80 to 1.81 Å and 2 Hf at 2.59 to 2.60 Å. Those two atoms are 3.12 Å apart."}}, {"method": "HSE06", "charge": 1, "stable_for_fermi_levels_eV": [0.93, 2.61], "net_spin_μB": 1, "structure": "One La lies on a 7-fold site of Hf, with 7 O at 2.23 to 2.46 Å. One Cu lies between the sites, with 4 O at 1.90 to 1.92 Å and 2 Hf at 2.56 Å. Those two atoms are 3.07 Å apart. Its largest moments, in μB, are 0.63 on Cu and 0.10 on O.", "energy_eV": {"HSE06": 2844.782}, "of_which_Kumagai_Oba_correction_eV": 0.228, "nearest_atoms": ["La 0.62 -1.28 0.58", "Cu -0.62 1.28 -0.58", "O -0.20 -0.34 -1.49", "O -0.66 0.58 1.20", "O -1.12 2.93 0.24", "O -0.61 2.10 -2.31", "O -1.34 -2.24 0.16", "O 1.43 -2.77 2.10", "O 1.86 -2.83 -0.74", "O 1.80 -0.01 2.25", "O 2.33 0.04 -0.61", "Hf -2.52 1.48 1.12", "Hf 1.29 0.99 -2.25", "O 1.69 2.49 -0.70", "O -2.96 0.01 -0.44", "Hf -1.88 3.67 -1.66"], "next_state_found": {"method": "HSE06", "higher_by_eV": {"HSE06": 0.15}, "net_spin_μB": 1, "structure": "One La lies on a 7-fold site of Hf, with 7 O at 2.24 to 2.45 Å. One Cu lies between the sites, with 4 O at 1.88 to 1.93 Å and 2 Hf at 2.56 to 2.58 Å. Those two atoms are 3.36 Å apart. Its largest moments, in μB, are 0.64 on Cu and 0.10 on O."}}, {"method": "HSE06", "charge": 0, "stable_for_fermi_levels_eV": [2.61, 5.0], "net_spin_μB": 0, "structure": "One La lies on a 7-fold site of Hf, with 7 O at 2.24 to 2.44 Å. One Cu lies between the sites, with 5 O at 1.96 to 2.48 Å and 3 Hf at 2.50 to 2.79 Å. Those two atoms are 3.04 Å apart.", "energy_eV": {"HSE06": 2847.39}, "of_which_Kumagai_Oba_correction_eV": 0, "nearest_atoms": ["La 0.84 -1.05 0.72", "Cu -0.84 1.05 -0.72", "O 0.17 -0.42 -1.53", "O -0.39 2.30 -2.20", "O -2.68 0.22 -0.31", "O -0.40 0.79 1.38", "O -1.11 -2.06 0.29", "O 1.65 -2.57 2.24", "O 2.08 -2.64 -0.58", "O 2.05 0.18 2.42", "O 2.55 0.25 -0.43", "O -0.93 3.23 0.45", "Hf -2.18 1.74 1.27", "Hf 1.44 1.20 -2.03", "Hf -1.65 -1.48 -1.59", "O -2.27 0.08 -2.93", "O -3.23 2.72 -0.48", "Hf -1.63 3.83 -1.47"], "next_state_found": {"method": "HSE06", "higher_by_eV": {"HSE06": 0.04}, "net_spin_μB": 0, "structure": "One La lies on a 7-fold site of Hf, with 7 O at 2.24 to 2.46 Å. One Cu lies between the sites, with 4 O at 1.88 to 2.43 Å and 4 Hf at 2.61 to 2.85 Å. Those two atoms are 3.13 Å apart."}}, {"method": "HSE06", "charge": -1, "stable_for_fermi_levels_eV": null, "net_spin_μB": 1, "structure": "One La lies on a 7-fold site of Hf, with 7 O at 2.24 to 2.45 Å. One Cu lies between the sites, with 4 O at 1.94 to 2.49 Å and 4 Hf at 2.59 to 2.77 Å. Those two atoms are 3.05 Å apart. Its largest moments, in μB, are 0.26 on Cu, 0.12 on Hf and 0.10 on Hf.", "energy_eV": {"HSE06": 2852.581}, "of_which_Kumagai_Oba_correction_eV": -0.058}, {"method": "HSE06", "charge": -2, "stable_for_fermi_levels_eV": [5.0, 5.69], "net_spin_μB": 0, "structure": "One La lies on a 7-fold site of Hf, with 7 O at 2.25 to 2.45 Å. One Cu lies between the sites, with 3 O at 1.94 to 2.45 Å and 4 Hf at 2.57 to 2.79 Å. Those two atoms are 2.95 Å apart.", "energy_eV": {"HSE06": 2857.386}, "of_which_Kumagai_Oba_correction_eV": 0.051, "nearest_atoms": ["La 0.09 0.18 1.46", "Cu -0.09 -0.18 -1.46", "O -1.23 -1.74 -1.36", "O -1.05 1.22 -0.40", "O -1.11 1.91 2.26", "O -1.90 -0.83 1.14", "O 0.90 -1.38 3.00", "O 1.83 1.46 0.37", "O 1.32 1.35 3.19", "O 1.78 -1.39 -2.48", "O 1.34 -1.52 0.21", "Hf 1.04 0.22 -3.74", "Hf 0.57 2.31 -1.25", "Hf -2.56 -0.15 -0.68", "O -0.12 1.87 -3.20", "O -0.73 -0.85 -4.02", "Hf 0.61 -2.87 -1.19", "Hf 2.70 -0.18 -0.81", "O 2.36 1.32 -2.29"], "next_state_found": {"method": "HSE06", "higher_by_eV": {"HSE06": 0.07}, "net_spin_μB": 0, "structure": "One O lies between the sites, with 3 Hf at 2.04 to 2.52 Å, 2 O at 2.34 to 2.57 Å and 1 La at 2.46 Å. One La lies on a 7-fold site of Hf, with 7 O at 2.30 to 2.46 Å and 1 Cu at 2.62 Å. One Cu lies between the sites, with 3 O at 2.00 to 2.15 Å, 1 La at 2.62 Å and 5 Hf at 2.63 to 2.83 Å. A 3-fold site of O is empty, 1.17 Å from the O, 1.99 Å from the La and 1.70 Å from the Cu."}}, {"method": "HSE06", "charge": -3, "stable_for_fermi_levels_eV": null, "net_spin_μB": 1, "structure": "One Cu lies between the sites, with 3 O at 1.93 to 2.48 Å and 4 Hf at 2.58 to 2.80 Å. One La lies on a 7-fold site of Hf, with 7 O at 2.25 to 2.45 Å. Those two atoms are 2.94 Å apart. Its largest moments, in μB, are 0.26 on Hf and 0.21 on Hf.", "energy_eV": {"HSE06": 2863.262}, "of_which_Kumagai_Oba_correction_eV": 0.313}, {"method": "HSE06", "charge": -4, "stable_for_fermi_levels_eV": null, "net_spin_μB": 0, "structure": "One Cu lies between the sites, with 3 O at 2.04 to 2.46 Å and 4 Hf at 2.45 to 2.85 Å. One La lies on a 7-fold site of Hf, with 7 O at 2.24 to 2.47 Å. Those two atoms are 3.13 Å apart.", "energy_eV": {"HSE06": 2869.397}, "of_which_Kumagai_Oba_correction_eV": 0.758}, {"method": "HSE06", "charge": -5, "stable_for_fermi_levels_eV": null, "net_spin_μB": 1, "structure": "One La lies on a 7-fold site of Hf, with 7 O at 2.30 to 2.59 Å and 1 Cu at 2.52 Å. One Cu lies between the sites, with 3 O at 2.01 to 2.57 Å, 3 Hf at 2.45 to 2.67 Å and 1 La at 2.52 Å. Those two atoms are 2.52 Å apart. Of the host's other atoms, these have drawn together: O–Hf from 3.75 to 2.85 Å. Its largest moments, in μB, are 0.33 on Hf and 0.11 on Hf.", "energy_eV": {"HSE06": 2875.735}, "of_which_Kumagai_Oba_correction_eV": 1.352}, {"method": "HSE06", "charge": -6, "stable_for_fermi_levels_eV": null, "net_spin_μB": 0, "structure": "One La lies on a 7-fold site of Hf, with 7 O at 2.30 to 2.60 Å and 1 Cu at 2.52 Å. One Cu lies between the sites, with 3 O at 2.02 to 2.52 Å, 3 Hf at 2.44 to 2.64 Å and 1 La at 2.52 Å. Those two atoms are 2.52 Å apart. Of the host's other atoms, these have drawn together: Hf–O from 3.57 to 2.79 Å.", "energy_eV": {"HSE06": 2881.98}, "of_which_Kumagai_Oba_correction_eV": 2.078}], "search": {"charges_tried": [-6, -5, -4, -3, -2, -1, 0, 1, 2, 3], "r2SCAN_relaxations_in_the_small_cell": 616, "r2SCAN_relaxations_in_the_main_cell": 70, "HSE06_relaxations": 47}, "host_crystal": {"lattice": "relaxed in r²SCAN", "primitive_cell_Å": ["5.1140 0.0000 -0.0063", "0.0000 5.1815 0.0000", "-0.8642 0.0000 5.2243"], "atoms_Å": ["Hf 0.8923 0.2168 1.5230", "Hf 3.3574 4.9648 3.6950", "Hf 3.7896 2.8075 1.0828", "Hf 0.4602 2.3740 4.1351", "O -0.1845 3.8465 2.7241", "O 4.4343 1.3350 2.4938", "O 4.0022 1.2557 5.1060", "O 0.2476 3.9258 0.1120", "O 1.6318 0.8613 3.4243", "O 2.6180 4.3202 1.7937", "O 2.1859 3.4521 4.4058", "O 2.0639 1.7294 0.8121"], "static_permittivity_in_r2SCAN_xx_yy_zz": [19.8, 18.3, 15.0], "supercells": {"small": {"atoms": 96, "nearest_image_Å": 10.6}, "main": {"atoms": 144, "nearest_image_Å": 12.4, "matrix": [[-1, 2, -1], [1, 2, 1], [2, -1, -1]], "k_point": [0.23, -0.23, -0.208]}, "large": {"atoms": 288, "nearest_image_Å": 15.9}}}, "notes_on_the_results": {"notes_with_values_in_HSE06_unless_they_name_another_method": ["La_Hf(+1) has a state in which atoms of the host have joined or left their sites to take the further holes, which isn't counted. It would lie under the less positive charges for a Fermi level below 0.79 eV. The state that is given lies 0.49 eV above it.", "La_Hf(+2) has a state in which atoms of the host have joined or left their sites to take the further holes, which isn't counted. It would lie under the less positive charges for a Fermi level below 0.55 eV. The state that is given lies 0.54 eV above it.", "In HSE06 the host traps a hole by itself, 0.10 eV from the band's edge, so a further one that a defect holds no more than 0.05 eV deeper isn't counted."]}, "run_times": ["search of many r²SCAN relaxations, four at a time, in the small cell, 13 runs (96 to 97 atoms): 2,140 to 5,994 s each on 16 vCPUs (AMD EPYC).", "r²SCAN relaxation, in the main cell, 71 runs: 79 to 654 s each on 8 vCPUs (AMD EPYC, Intel Xeon).", "HSE06 band edges, in the primitive cell (12 atoms): 17 s on 32 vCPUs (AMD EPYC).", "r²SCAN band edges, in the primitive cell, 2 runs (12 atoms): 8 to 42 s each on 32 vCPUs (AMD EPYC).", "HSE06 relaxation, in the main cell, 48 runs: 7 to 33 s each on one H100.", "r²SCAN relaxation, in the large cell: 94 s on 32 vCPUs (AMD EPYC).", "r²SCAN relaxation, in the large cell, 6 runs: 8 to 17 s each on one H100.", "PBE0 relaxation, in the main cell, 7 runs: 7 to 17 s each on one H100.", "PBE0 band edges, in the primitive cell (12 atoms): 15 s on 32 vCPUs (AMD EPYC)."]}